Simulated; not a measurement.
{"formula": "Li4Hf3S8", "space_group": "R-3m", "property": "band gap", "method": {"name": "HSE06, without phonons or spin–orbit coupling, but for the values that name the coupling", "program": "dft", "known_error": "In our tests on 150 semiconductors to which it gave 1 to 4 eV, HSE06 missed the measured gap by 0.3 eV on average, and was up to about 1 eV too narrow in ionic ones."}, "notes": ["The change that spin–orbit coupling makes to the gap is from HSE06 made self-consistent with it.", "In our tests on 16 gaps under 4 eV, HSE06 with the coupling was 0.2 eV narrower than measured on average, and it can be 1 eV narrower in an ionic crystal."], "structure": {"cell": {"a": 7.355, "c": 19.292}, "sites": [["Li", "3a", 0, 0, 0], ["Li", "3b", 0, 0, 0.5], ["Li", "6c", 0, 0, 0.3653], ["Hf", "9d", 0.5, 0, 0.5], ["S", "6c", 0, 0, 0.2409], ["S", "18h", 0.1613, 0.8387, 0.0919]], "relaxed_in": "r²SCAN", "starting_structure": "a calculated one from the Alexandria database"}, "values": {"band_gap_eV": 2.18, "gap_type": "direct", "valence_top_at": "Γ", "conduction_bottom_at": "Γ", "least_direct_gap_eV": 2.18, "band_gap_with_spin_orbit_eV": 2.11, "least_direct_gap_with_spin_orbit_eV": 2.11}, "ground_state": {"method": "r²SCAN", "program": "dft", "energy_above_hull_meV_per_atom": 33, "band_gap_eV": 1.63, "band_gap_with_spin_orbit_eV": 1.58, "magnetic_order": "none"}, "run_times": {"this_property": ["HSE06 single point with band energies (15 atoms, 3×3×3 k-mesh, bands at 3 k-points): 19 s on 16 vCPUs (Intel Xeon).", "HSE06 single point (15 atoms, 16 k-points): 7 s on 16 vCPUs (Intel Xeon).", "HSE06+SOC single point (15 atoms, 16 k-points): 61 s on 16 vCPUs (AMD EPYC).", "Together these used 23 vCPU-minutes."]}}